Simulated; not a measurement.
{"formula": "La2Rh3PdAs4", "space_group": "P-4m2", "property": "plasma frequency and Fermi velocity", "method": {"name": "r²SCAN", "program": "The DFT code and BoltzTraP2 26.3.1", "known_error": "In our tests on 28 metals, its plasma frequencies missed the measured ones by 13% in the median and were mostly too high, most of all in the magnets Fe and FeSn, at 1.7 and 2.6 times the measured."}, "notes": ["BoltzTraP2 interpolated the bands from 680 irreducible k-points. The sums over the Fermi surface are at 300 K, without spin–orbit coupling. The plasma frequency is Drude's, unscreened. All electrons are taken to have one mean free path λ, which isn't calculated. Correlations that make electrons heavier are left out.", "These are the figures of the magnetic order that is given, and can change much with that order."], "caution": "The crystal's structure or ground state is in some doubt; see the notes after the results.", "values": {"plasma_frequency_eV": 3.45, "rms_fermi_velocity_1e5_m_per_s": 4.07, "resistivity_times_mean_free_path_1e-16_ohm_m2": 17.9, "lowest_plasma_frequency_eV": 2.32, "highest_plasma_frequency_eV": 3.89, "resistivity_times_mean_free_path_along_best_axis_1e-16_ohm_m2": 14.3, "resistivity_times_mean_free_path_along_worst_axis_1e-16_ohm_m2": 36.0, "spin_polarisation_of_current_percent": 9}, "structure": {"cell": {"a": 4.389, "c": 9.805}, "sites": [["La", "2g", 0, 0.5, 0.2542], ["Rh", "1a", 0, 0, 0], ["Rh", "2g", 0, 0.5, 0.6127], ["Pd", "1b", 0.5, 0.5, 0], ["As", "1c", 0.5, 0.5, 0.5], ["As", "1d", 0, 0, 0.5], ["As", "2g", 0, 0.5, 0.8636]], "relaxed_in": "r²SCAN", "starting_structure": "a calculated one from the Alexandria database"}, "ground_state": {"method": "r²SCAN", "program": "dft", "energy_above_hull_meV_per_atom": 18, "magnetic_order": "ferromagnetic", "kind_of_order_is_decided_in_this_method": false}, "notes_on_the_results": {"notes": ["The plasma frequency is 3.89 eV in the ab plane and 2.32 along c, with a root mean square of 3.45.", "The resistivity times λ is 14.3 × 10⁻¹⁶ Ω m² in the ab plane and 36.0 along c, with a harmonic mean of 17.9.", "The mean plasma frequency is 2.55 eV for the majority spin and 2.32 eV for the minority spin, which add in squares. In these sums the two spins have 0.25 and 0.26 states per eV and atom, with root-mean-square velocities of 4.30 and 3.84 × 10⁵ m/s. With one relaxation time, the current's spin polarisation is 9%, in favour of the majority spin.", "The remaining notes are on the crystal's structure and ground state.", "The magnetic order is undecided, since the lowest states are too close to rank with confidence. DFT often gives a metal weak moments that the real one lacks, so this one's may not be real."]}, "run_times": {"this_property": ["r²SCAN single point with band energies, 7 runs (10 atoms, 486 k-points, spin-polarised): from 32 s (bands at 50 k-points) to 1.9 min (bands at 680 k-points) on 16 vCPUs (AMD EPYC), summing to 7.2 min.", "BoltzTraP2, band interpolation and Boltzmann transport, 4 runs (10 atoms, 13 bands): from 8 s (50 irreducible k-points) to 12 s (680 irreducible k-points) on 4 vCPUs (Intel Xeon), summing to 41 s.", "Together these used 2.0 vCPU-hours."]}}